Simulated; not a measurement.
{"formula": "BaMgAuAl2", "space_group": "Imm2", "property": "orbital make-up of the electronic states", "method": {"name": "r²SCAN, with Löwdin's projections of the states", "program": "our DFT code", "known_error": "In our tests on 61 crystals, our DFT code and VASP agreed within 0.05 eV on a centre and 1 point on a share nine times in ten, but another choice of orbitals often changes a share by 10 to 60% of itself, and typically moves a centre by 0.1 eV, or by 0.3 for an early metal's d and 0.7 for a metal's p."}, "notes": ["Our DFT code projects the states on free atoms' orbitals, made orthogonal by Löwdin's method, and our own script averages over energy, so counts and shares are approximate.", "A shell's centre is the mean energy of the middle 80% of its filled states, over all its element's atoms, and its marks are the means around their 10% and 90% points. Its count includes its share of the bonds, so a formally empty shell has one too.", "Energies are from the Fermi level, and states are counted down to −12 eV, or −17 for Ba 5p and Al 3p. A shell may have gaps between its marks, so its centre is a mean and needn't be a level. Weight in a distant band can pull a mark far out, and the centre too.", "Densities of states are of both spins, and are converged to about 5%, except beside narrow peaks and in dips. Those at the Fermi level are averaged over about 0.1 eV, so beside a steep edge they take in its tail.", "The rest of the states lies in shells that aren't named, such as most elements' outer s, or in no orbital, as between the atoms. Most metals' empty p shells aren't projected on, so their neighbours' counts and shares take in part of that weight.", "The empty d shell of Ba is projected on for the shares, and not for the counts.", "The d shell of Ba is wide enough to take in part of the neighbours' states, so its weight at the Fermi level can be too high.", "These states are calculated without spin–orbit coupling, which would split Au 5d and Ba 5p."], "structure": {"cell": {"a": 4.568, "b": 4.679, "c": 11.4}, "sites": [["Ba", "2a", 0, 0, 0], ["Mg", "2b", 0, 0.5, 0.249], ["Au", "2a", 0, 0, 0.6204], ["Al", "2a", 0, 0, 0.3891], ["Al", "2b", 0, 0.5, 0.749]], "relaxed_in": "r²SCAN", "starting_structure": "a calculated one from the Alexandria database"}, "values": {"filled_shells": {"Ba 5p": {"electrons_per_atom": 6.0, "centre_eV": -13.46, "lower_mark_eV": -13.6, "upper_mark_eV": -12.8}, "Au 5d": {"electrons_per_atom": 9.7, "centre_eV": -4.96, "lower_mark_eV": -5.5, "upper_mark_eV": -4.3}, "Al 3p": {"electrons_per_atom": 2.8, "centre_eV": -2.23, "lower_mark_eV": -6.1, "upper_mark_eV": -0.4}}, "states_at_the_fermi_level_per_eV_per_atom": 0.52, "mean_states_per_eV_per_atom_in_ranges_from_the_fermi_level": {"−1.5 to 0 eV": 0.52, "−0.3 to 0 eV": 0.5, "0 to 0.3 eV": 0.46, "0 to 1.5 eV": 0.37}, "shares_at_the_fermi_level_percent": {"Al 3p": 41, "Ba 5d": 31, "Au 5d": 3, "the rest": 25}, "states_at_the_fermi_level_per_eV_per_atom_of_its_element": {"Ba 5d": 0.81, "Au 5d": 0.068, "Al 3p": 0.53}}, "ground_state": {"method": "r²SCAN", "program": "our DFT code", "energy_above_hull_meV_per_atom": 40, "magnetic_order": "none"}, "notes_on_the_results": {"notes": ["Within 1.5 eV of the Fermi level the density of states, per eV and atom and averaged over about 0.1 eV, is highest (0.63) at −0.60 eV. It stays above half of that from −1.98 to +0.97 eV, which reaches beyond those 1.5 eV. Within 1.5 eV of the Fermi level it is lowest (0.23) at +1.25 eV."]}, "run_times": {"this_property": ["Our DFT code, r²SCAN single point with density of states, 2 runs (5 atoms, 9×9×9 k-mesh, 16×16×16 k-mesh for the density of states): 22 to 27 s each on 16 vCPUs (AMD EPYC).", "Of these, the runs added for the analysis of the shells (methods run: r²SCAN) used 7.2 vCPU-minutes.", "Of these, the runs added for the analysis of the Fermi level (methods run: r²SCAN) used 5.9 vCPU-minutes.", "A calculation may also rest on runs that weren't added for it."]}}